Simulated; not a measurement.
{"formula": "Mg0.75Cr0.25S", "space_group": "Fm-3m", "property": "random alloy", "of": {"alloy": "Mg1-xCrxS", "x": 0.25}, "method": {"name": "r²SCAN on a special quasirandom cell of 64 atoms, at 0 K and without the entropy of mixing", "program": "The DFT code, and icet 4.0 for the arrangement", "known_error": "We have no test on such alloys, and in our tests on eight alloys of two metals, the mixing energy missed the measured or fitted one by 17 meV per atom on average, and by 48 in Cu–Au."}, "notes": ["The cell's spins were started in the antiferromagnetic order that was found for CrS. No other start was tried, so a lower state may exist, and a real alloy's spins may be disordered. The mixing energy is taken from each end member's own lowest state, which for MgS has no moments.", "In our tests on metals, r²SCAN made strong magnets' moments 14% too large on average, and gave moments to many that have no magnetic order, which can also shift a mixing energy.", "Without a U, r²SCAN's gap in a compound with moments on an open d shell can be several times too narrow, or missing.", "The distances are means over each shared site's 6 nearest atoms.", "The formation energy is relative to hcp Mg, antiferromagnetic bcc Cr and orthorhombic S₈."], "values": {"mixing_energy_meV_per_atom": 37.9, "interaction_parameter_eV_per_shared_site": 0.404, "formation_energy_eV_per_atom": -1.443, "net_spin_moment_μB_per_atom": null, "mean_sizes_of_spin_moments_in_atomic_spheres_μB": {"Cr": 3.46}, "density_g_per_cm3": 3.02, "volume_Å3_per_atom": 17.38, "volume_above_vegards_law_percent": 0.9, "mean_nearest_neighbour_distances_Å": {"Mg–S": 2.6, "Cr–S": 2.57}}, "structure": {"cell": {"a": 5.181}, "sites": [[{"Mg": 0.75, "Cr": 0.25}, "4a", 0, 0, 0], ["S", "4b", 0.5, 0.5, 0.5]], "relaxed_in": "r²SCAN", "starting_structure": "one between the relaxed MgS and CrS, both begun in the structure of MgS, which is a measured one from the Crystallography Open Database"}, "ground_state": {"method": "r²SCAN", "program": "dft", "energy_above_hull_meV_per_atom": 38}, "notes_on_the_results": {"notes": ["The cell has no gap in r²SCAN, so HSE06 wasn't run.", "The mixing energy takes the end members on their usual meshes, and would be 37.5 meV per atom with them on the cell's own k-points. In our tests on small cells of metals, the k-points left errors of up to 4 meV per atom in the mixing energy.", "The cell's net moment of 0.12 μB per atom doesn't count as a value, since it depends on how this one arrangement shares the atoms between the two directions of spin.", "The structure is the supercell's average, in MgS's symmetry, and the atoms lie up to 0.13 Å from its sites. A learned potential took the relaxation's first steps, and DFT finished it."]}, "run_times": {"this_property": ["r²SCAN single point, 2 runs (2 atoms): 4 s (6×6×6 k-mesh, spin-polarised) and 5 s (1,024 k-points) on 4 vCPUs (Intel Xeon).", "r²SCAN relaxation (2 atoms, 6×6×6 k-mesh, 4 steps): 3 s on 4 vCPUs (Intel Xeon).", "r²SCAN single point with band energies, 3 runs (2 atoms, 6×6×6 k-mesh): from 3 s (bands at 18 k-points) to 4 s (bands at 68 k-points) on 4 vCPUs (Intel Xeon), summing to 10 s.", "The learned potential PET-OMat, first guess at the structure, which DFT may not use (2 atoms): 10 s on 4 vCPUs (AMD EPYC).", "r²SCAN single point, 9 runs: from 4 s (2 atoms, 12×12×12 k-mesh, spin-polarised, light settings) to 54 s (4 atoms, 1,920 k-points, spin-polarised) on 4 vCPUs, summing to 2.6 min.", "r²SCAN single point (64 atoms, 120 k-points, spin-polarised): 9.8 min on 16 vCPUs (Intel Xeon).", "r²SCAN relaxation, 3 runs (spin-polarised): from 11 s (2 atoms, 14×14×14 k-mesh, 6 steps) to 23 s (2 atoms, 19×19×19 k-mesh, 4 steps) on 4 vCPUs (Intel Xeon), summing to 54 s.", "r²SCAN relaxation, 3 runs (spin-polarised): from 7 s (4 atoms, 784 k-points, 6 steps) to 5.7 min (64 atoms, 36 k-points, 5 steps) on 16 vCPUs (Intel Xeon), summing to 6.0 min.", "r²SCAN single point with band energies (4 atoms, 3,042 k-points, bands at 288 k-points, spin-polarised): 9 s on 16 vCPUs (Intel Xeon).", "The learned potential PET-OMat, relaxations of the shaken end members, with the choice of their supercell (64 atoms): 28 s on 4 vCPUs (AMD EPYC).", "icet and the learned potential PET-OMat, search for a special quasirandom structure, and its relaxation to start DFT from (64 atoms): 30 s on 4 vCPUs (AMD EPYC).", "r²SCAN relaxation, unconverged, 2 runs (64 atoms, 36 k-points, spin-polarised, 6 steps): 13 to 17 min each on 16 vCPUs (Intel Xeon).", "Together these used 13 vCPU-hours.", "Its runs, timed or not, include those on its pure end members."]}}